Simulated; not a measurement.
{"formula": "LiTlMoO4", "space_group": "Cm", "property": "Bader charges", "method": {"name": "r²SCAN, with Bader's analysis of the density", "program": "our DFT code", "known_error": "In our tests on over 100 crystals, our DFT code's and VASP's mean charges of an element differed by 0.01 e in the median, and by about 0.3 e at most, in perchlorates, where our DFT code's match a calculation with all the electrons."}, "notes": ["A Bader charge is not an oxidation state: in a salt it's usually smaller, and in an alloy it also counts how the atoms share the space.", "Our own script averages the atoms' charges, and gives any maximum of the density on a bond between two like atoms of a non-metal or metalloid to those atoms.", "The values leave out spin–orbit coupling.", "The remaining notes are on the crystal's structure and ground state.", "In a wide-gap oxide of Ti, V, Nb, Ta, Mo or W, the gap in r²SCAN is typically 0 to 15% below the measured edge of absorption, by our tests.", "With spin–orbit coupling a gap in r²SCAN is usually too narrow, so it needn't be nearer the real one than the gap without."], "values": {"mean_charges_e": {"Li": 0.9, "Tl": 0.82, "Mo": 2.71, "O": -1.11}, "mean_basin_volumes_Å3": {"Li": 3.0, "Tl": 31.3, "Mo": 11.4, "O": 18.5}}, "structure": {"cell": {"a": 9.497, "b": 5.845, "c": 5.339, "beta": 122.35}, "sites": [["Li", "2a", 0, 0, 0], ["Tl", "2a", 0.2541, 0, 0.7334], ["Mo", "2a", 0.7519, 0, 0.2561], ["O", "2a", 0.7868, 0, 0.9636], ["O", "2a", 0.9468, 0, 0.5992], ["O", "4b", 0.138, 0.2522, 0.2313]], "relaxed_in": "r²SCAN", "starting_structure": "a calculated one from the Open Quantum Materials Database"}, "ground_state": {"method": "r²SCAN", "program": "our DFT code", "energy_above_hull_meV_per_atom": 1, "magnetic_order": "none"}, "notes_on_the_results": {"notes": ["The basins leave out 4% of the cell, where the density is under 0.001 electrons per bohr³.", "The remaining notes are on the crystal's structure and ground state.", "The crystal's relaxation began in space group Cc with 14 atoms in the primitive cell, and ended within 0.03 Å of the higher symmetry of space group Cm."]}, "run_times": {"this_property": ["Our DFT code, r²SCAN single point with Bader charges (7 atoms, 336 k-points): 18 s on 4 vCPUs (Intel Xeon)."]}}